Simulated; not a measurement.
{"formula": "RbNaSnF6", "space_group": "Pbcn", "property": "relaxed structure and formation energy", "method": {"name": "r²SCAN", "program": "dft", "known_error": "On oxides and halides in our tests, it missed measured formation enthalpies by 0.07 eV per atom and volumes by 1% on average. Its competing phases and elements may have used any of our builds. Put on one zero, their energies agreed within 0.13 meV per atom in nine of ten, but about one magnetic run in fifty ended in another state."}, "notes": ["A learned potential took the relaxation's first steps, and DFT finished it. No distortion of lower symmetry was looked for, except any that an order of spins or orbitals brings, so the crystal may be unstable against one.", "The values with spin–orbit coupling rest on a further run, with no atom moved. All the others leave it out.", "The hull is built from a list of measured and predicted phases of these elements, in the same method. Most of those were relaxed by a learned potential and then loosely by DFT, which in a few left the potential's cell as it was.", "A label such as Rb1 counts that element's sites, in the structure's order.", "The formation energy is relative to bcc Rb, bcc Na, grey Sn and F₂ molecules.", "Our list of phases has no other structure of this formula, so none was compared.", "The gap of a halide in r²SCAN is typically 25 to 35% too narrow, by our tests."], "values": {"formation_energy_eV_per_atom": -2.968, "energy_above_hull_meV_per_atom": 1, "cohesive_energy_eV_per_atom": 4.12, "band_gap_eV": 6.33, "gap_is_direct": true, "least_direct_gap_eV": 6.33, "density_g_per_cm3": 3.92, "volume_Å3_per_atom": 16.07, "magnetic_order": "none", "formation_energy_with_spin_orbit_eV_per_atom": -2.965, "band_gap_with_spin_orbit_eV": 6.34, "least_direct_gap_with_spin_orbit_eV": 6.34, "dimensions_of_bonding": 3, "is_polar": false, "nearest_neighbours_Å": {"Sn–F": 1.97, "Na–F": 2.19, "Rb–F": 2.84}, "neighbours": {"Rb1": "12 F at 2.84 to 3.39 Å", "Rb2": "10 F at 2.96 to 3.19 Å", "Na": "6 F at 2.19 to 2.41 Å [NaF₆ octahedron, uneven bonds, angles 72 to 105°]", "Sn": "6 F (3 at 1.97, 2 at 1.98 and 1 at 1.99 Å) [SnF₆ octahedron, angles 87 to 96°]", "F1": "1 Sn at 1.97 Å, 1 Na at 2.25 Å and 1 Rb at 3.00 Å", "F2, F3 and F5": "1 Sn at 1.97 to 1.98 Å, 1 Na at 2.19 to 2.27 Å and 2 Rb at 3.04 to 3.39 Å", "F4 and F6": "1 Sn at 1.98 to 1.99 Å, 1 Na at 2.27 to 2.41 Å and 2 Rb at 2.84 to 3.00 Å"}, "shortest_distances_of_other_pairs_Å": {"Na–Sn": 3.32, "Rb–Sn": 3.89, "Rb–Na": 3.94}, "lowest_mixture_of_other_formulas": [{"formula": "Na2SnF6", "space_group": "P4_2/mnm", "share_of_atoms": 0.5, "formation_energy_eV_per_atom": -2.939, "structure_is_from": "the Materials Project"}, {"formula": "Rb2SnF6", "space_group": "P-3m1", "share_of_atoms": 0.5, "formation_energy_eV_per_atom": -3.0, "structure_is_from": "the Materials Project"}], "energy_above_that_mixture_meV_per_atom": 1}, "measured": ["Measured at an unlisted temperature: a = 8.156 Å, b = 13.129 Å and c = 10.958 Å (Koordinatsionnaya Khimiya 18, 1139, 1992; COD 1534505). The relaxed volume is 1.4% smaller. In the measured cell, the relaxed fractional coordinates put every atom within 0.09 Å of its measured place.", "Measured: volume 16.30 Å³/atom (diffraction)."], "structure": {"cell": {"a": 8.118, "b": 13.113, "c": 10.872}, "sites": [["Rb", "4c", 0, 0.069, 0.25], ["Rb", "4c", 0, 0.6297, 0.25], ["Na", "8d", 0.2455, 0.358, 0.0755], ["Sn", "8d", 0.2508, 0.3632, 0.4276], ["F", "8d", 0.0195, 0.3837, 0.4751], ["F", "8d", 0.0177, 0.1621, 0.8821], ["F", "8d", 0.1852, 0.0002, 0.4833], ["F", "8d", 0.2073, 0.2204, 0.3782], ["F", "8d", 0.2088, 0.424, 0.2639], ["F", "8d", 0.2122, 0.1868, 0.0982]], "relaxed_in": "r²SCAN", "before_relaxation": {"source": "a measured one from the Crystallography Open Database", "space_group": "Pbcn", "cell": {"a": 8.156, "b": 13.129, "c": 10.958}, "sites": [["Rb", "4c", 0, 0.0754, 0.25], ["Rb", "4c", 0, 0.6262, 0.25], ["Na", "8d", 0.2469, 0.3586, 0.0763], ["Sn", "8d", 0.2496, 0.3653, 0.4254], ["F", "8d", 0.0203, 0.3847, 0.4698], ["F", "8d", 0.0211, 0.159, 0.8848], ["F", "8d", 0.1925, 0.0012, 0.4798], ["F", "8d", 0.2092, 0.2254, 0.3743], ["F", "8d", 0.2117, 0.4247, 0.2641], ["F", "8d", 0.2161, 0.1843, 0.0927]]}}, "notes_on_the_results": {"notes": ["Through its 6 F, Na shares an edge with 1 Sn, and corners with 4 Sn. Through its 6 F, Sn shares an edge with 1 Na, and corners with 4 Na. That count leaves out Rb.", "The relaxed crystal is itself among the listed phases, one from the Materials Project, and the Materials Project or the COD lists a sample in its space group.", "No moments survive from a start with parallel spins.", "The band gap is direct, at Γ."]}, "run_times": {"relaxation_and_ground_state": ["The learned potential PET-MAD, first guess at the structure, which DFT may not use (72 atoms): 16 s on 4 vCPUs (AMD EPYC).", "r²SCAN single point, 3 runs (72 atoms): from 16 s (8 k-points) to 37 s (54 k-points) on 16 vCPUs (Intel Xeon), summing to 88 s.", "r²SCAN relaxation (72 atoms, 12 k-points, 5 steps): 19 s on 16 vCPUs (Intel Xeon).", "r²SCAN single point with band energies, 2 runs (72 atoms, 12 k-points): 18 s (bands at 4 k-points) and 53 s (bands at 46 k-points) on 16 vCPUs (Intel Xeon).", "r²SCAN+SOC single point with band energies, 2 runs (72 atoms, 8 k-points, bands at 10 k-points): 1.9 to 2.0 min each on 16 vCPUs (Intel Xeon).", "Together these used 1.9 vCPU-hours."]}}